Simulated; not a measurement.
{"formula": "Ba2ZrF8", "space_group": "Pnma", "property": "orbital make-up of the electronic states", "method": {"name": "r²SCAN, with Löwdin's projections of the states", "program": "our DFT code", "known_error": "In our tests on 61 crystals, our DFT code and VASP agreed within 0.05 eV on a centre and 1 point on a share nine times in ten, but another choice of orbitals often changes a share by 10 to 60% of itself, and typically moves a centre by 0.1 eV, or by 0.3 for an early metal's d and 0.7 for a metal's p."}, "notes": ["Our DFT code projects the states on free atoms' orbitals, made orthogonal by Löwdin's method, and our own script averages over energy, so counts and shares are approximate.", "A shell's centre is the mean energy of the middle 80% of its filled states, over all its element's atoms, and its marks are the means around their 10% and 90% points. Its count includes its share of the bonds, so a formally empty shell has one too.", "What a shell has below the lowest energy that is counted, as in the 2s bands of N, O and F, is left out, so its count can be short.", "Energies are from the valence-band top, and states are counted down to −12 eV, or −17 for Ba 5p. A shell may have gaps between its marks, so its centre is a mean and needn't be a level. Weight in a distant band can pull a mark far out, and the centre too.", "The shares of the highest filled and the lowest empty state are means over any states that are degenerate with them. Those within 0.3 eV can differ, since a flatter band nearby can outweigh that state.", "The rest of the states lies in shells that aren't named, such as most elements' outer s, or in no orbital, as between the atoms. Most metals' empty p shells aren't projected on, so their neighbours' counts and shares take in part of that weight.", "The empty d shell of Ba is projected on for the shares, and not for the counts.", "The d shell of Ba is wide enough to take in part of the neighbours' states, so its weight in the filled states can be too high.", "These states are calculated without spin–orbit coupling, which would split Ba 5p.", "The remaining notes are on the crystal's structure and ground state.", "The gap of a halide in r²SCAN is typically 25 to 35% too narrow, by our tests."], "values": {"filled_shells": {"Ba 5p": {"electrons_per_atom": 5.9, "centre_eV": -8.42, "lower_mark_eV": -8.6, "upper_mark_eV": -7.1}, "Zr 4d": {"electrons_per_atom": 1.5, "centre_eV": -2.68, "lower_mark_eV": -3.1, "upper_mark_eV": -1.8}, "F 2p": {"electrons_per_atom": 5.7, "centre_eV": -1.4, "lower_mark_eV": -2.8, "upper_mark_eV": -0.2}}, "shares_within_0.3_eV_of_the_valence_band_top_percent": {"F 2p": 97, "Ba 5d": 1, "the rest": 2}, "shares_within_0.3_eV_of_the_conduction_band_bottom_percent": {"Zr 4d": 83, "F 2p": 13, "Ba 5d": 2, "the rest": 3}, "shares_of_the_highest_filled_state_percent": {"F 2p": 99, "the rest": 1}, "shares_of_the_lowest_empty_state_percent": {"Zr 4d": 80, "F 2p": 13, "Ba 5d": 2, "the rest": 5}}, "structure": {"cell": {"a": 9.696, "b": 5.609, "c": 11.921}, "sites": [["Ba", "4c", 0.0547, 0.25, 0.1604], ["Ba", "4c", 0.1389, 0.25, 0.5585], ["Zr", "4c", 0.2574, 0.25, 0.8586], ["F", "4c", 0.3524, 0.25, 0.0254], ["F", "4c", 0.3649, 0.25, 0.692], ["F", "8d", 0.0923, 0.0115, 0.363], ["F", "8d", 0.1428, 0.0153, 0.9621], ["F", "8d", 0.1575, 0.0103, 0.7539]], "relaxed_in": "r²SCAN", "starting_structure": "a calculated one from the Materials Project"}, "ground_state": {"method": "r²SCAN", "program": "our DFT code", "energy_above_hull_meV_per_atom": 0, "magnetic_order": "none"}, "notes_on_the_results": {"notes": ["The highest energy at which Ba 5p holds most of the states is −8.12 eV, and the next band begins 4.80 eV above that."]}, "run_times": {"this_property": ["Our DFT code, r²SCAN single point with density of states, 2 runs (44 atoms, 45 k-points, 300-point k-mesh for the density of states): 86 to 87 s each on 16 vCPUs (AMD EPYC).", "Of these, the runs added for the analysis of the shells (methods run: r²SCAN) used 23 vCPU-minutes.", "Of these, the runs added for the analysis of the band edges (methods run: r²SCAN) used 23 vCPU-minutes.", "A calculation may also rest on runs that weren't added for it."]}}